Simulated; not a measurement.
{"material": "amorphous Ge₂₃In₁₀Te₆₇", "family": "selector and phase-change alloys", "design": {"base": "Te", "second": "Ge", "second_percent": 23, "third": "In", "third_percent": 10, "fourth": null, "fourth_percent": 0}, "nominal_atomic_percent": {"Ge": 23.0, "In": 10.0, "Te": 67.0}, "method": "A learned potential (a NEP) cooled 6 melts of about 100 atoms (starting temperature 1200 K) at 0.7 K/ps, under 0.3 GPa, and another, PET-MAD, annealed them. r²SCAN+rVV10 then relaxed each glass's atoms and volume at 0 K. The melts were cooled under a load, which was chosen to bring six trial glasses near their measured densities. So fast a quench leaves more disorder than a real glass has, and the composition may really crystallise or unmix. The cells were relaxed in r²SCAN+rVV10 at one k-point, without spin, first by VASP and then more tightly by our DFT code, which moved a cell's atoms by up to 0.74 Å. The density, the neighbours, the spectrum and HSE06's levels are our DFT code's, of the cells as it left them. The moduli, the formation energy and any dielectric constant are VASP's, of the cells as VASP had left them. A cell counts as relaxed if no force is over 0.15 eV/Å. A learned potential proposes how the ions follow a strain or a field, and directions in which it slides are pinned. That can leave one cell's modulus a fifth too high. The moduli are Voigt's averages, an upper bound. Neighbours are counted within 0.4 Å of the sum of their covalent radii but not across four-membered rings, and their means are over the atoms. The mean bond length averages each kind of bond's median. The formation energy is from the elements' crystals and molecules, whose runs had their own cutoff and k-meshes, with no correction. The electrons' responses are plain r²SCAN's. The spectrum is our DFT code's, of independent electrons on a 2×2×2 mesh, with the empty bands raised by HSE06's shift. Tauc's line is fitted where α is 100,000 to 400,000 per cm. The index is at 1550 nm, from that spectrum alone. The index leaves out the defects' absorption, below the Tauc gap or under 0.25 eV in r²SCAN. A nearly gapless cell's index can be a fifth from the others'. The gap between a cell's HSE06 levels is left out where its gap at Γ in r²SCAN+rVV10 is under 0.25 eV, as such a cell may have a lower state with spin. In plain r²SCAN the mean gap of the cells whose HSE06 gaps are given is 0.50 eV at Γ, but 0.29 eV on the spectrum's mesh, so a gap at Γ can overstate a cell's band gap.", "check_against_measurements": {"summary": "Against measurements on chalcogenide films and glasses, this method's mean error, and its root-mean-square error in a change, were: density 3% low and 4% (32 cases, and 1 with no value); Young's modulus 14% low and 20% (32 cases); index 7% high and 11% (18 cases); dielectric constant κ 4% high and 24% (8 cases, and 2 with no value); Tauc gap 22% low and 29% (27 cases). Over amorphous materials of all sorts, they were 1% high and 2% for 50 bond lengths, and 1% high and 13% for 53 coordination numbers. Between like materials the Tauc gap did no better than predicting no change. There were too few cases to judge dielectric constant κ. No formation energy or thermal conductivity was compared. The check didn't have our DFT code's relaxation, spectra and levels, so the errors with those are untested.", "properties": {"density": {"bar": "met", "least_change_taken_as_resolved": "10%"}, "Young's modulus": {"bar": "missed, with an error in a change of 20%, against a bar of 13% and 44% for predicting no change", "least_change_taken_as_resolved": "22%"}, "refractive index": {"bar": "missed, with an error in a change of 11%, against a bar of 3.5% and 22% for predicting no change", "least_change_taken_as_resolved": "13%"}, "mean bond length": {"bar": "missed, with an error in a change of 2.7% among films, against a bar of 2% and 22% for predicting no change", "least_change_taken_as_resolved": "4%"}, "mean coordination number": {"bar": "missed, with an error in a change of 13% (15% among films), against a bar of 10% and 69% for predicting no change", "least_change_taken_as_resolved": "17%"}}, "failed": {"Tauc gap, between like materials": "an error in a change of 29%, against a bar of 9% and 24% for predicting no change"}}, "density_g_per_cm3": {"mean": 5.546, "standard_error": 0.011, "cells": 6}, "youngs_modulus_gpa": null, "refractive_index": {"mean": 4.337, "standard_error": 0.008, "cells": 6}, "tauc_gap_ev": {"mean": 0.593, "standard_error": 0.02, "cells": 6}, "mean_coordination": {"mean": 2.833, "standard_error": 0.028, "cells": 6}, "mean_bond_length_angstrom": {"mean": 2.748, "standard_error": 0.006, "cells": 6}, "formation_energy_ev_per_atom": {"mean": -0.031, "standard_error": 0.003, "cells": 6}, "reuss_lower_bound_on_youngs_modulus_gpa": null, "neighbours": {"Ge": {"Ge": {"number": 0.188, "median_distance_angstrom": 2.529}, "In": {"number": 0.022, "median_distance_angstrom": 2.897}, "Te": {"number": 3.326, "median_distance_angstrom": 2.672}}, "In": {"Ge": {"number": 0.05, "median_distance_angstrom": 2.897}, "Te": {"number": 4.033, "median_distance_angstrom": 2.849}}, "Te": {"Ge": {"number": 1.142, "median_distance_angstrom": 2.672}, "In": {"number": 0.602, "median_distance_angstrom": 2.849}, "Te": {"number": 0.662, "median_distance_angstrom": 2.847}}}, "spectrum": {"note": "Near and below the gap it includes the defect states that so fast a quench leaves. There one cell's transition can dominate, and so coarse a mesh can exaggerate it. Points that those lowest transitions dominate are left out.", "photon_energy_ev": [0.1, 1.1, 1.6, 2.1, 2.6, 3.1, 3.6], "epsilon_2": [0.0, 6.73, 11.612, 13.82, 14.466, 13.901, 12.91]}, "each_cells_hse06_gap_between_levels_at_gamma_ev": [0.769, null, 0.736, 0.871, 0.827, 0.577], "hse06_shift_of_the_spectrum_ev": 0.295, "each_cells_refractive_index": [4.329, 4.336, 4.372, 4.352, 4.327, 4.327], "notes_on_the_results": {"why_null": "Values of youngs_modulus_gpa and reuss_lower_bound_on_youngs_modulus_gpa that aren't known to be sound are left out.", "remarks": ["Cell 1 gave no response to a field. As VASP had left it, its gap in r²SCAN is under 0.25 eV, which is too narrow for a finite field.", "Cell 2 gave no response to a field. As VASP had left it, its gap in r²SCAN is under 0.25 eV, which is too narrow for a finite field.", "Cell 4 gave no response to a field. The electrons didn't reach self-consistency.", "HSE06's highest filled and lowest empty levels at Γ may be a defect's.", "HSE06's shift is how much further apart it puts the six levels on each side of the gap, on average, than r²SCAN does.", "Tauc's line is fitted to the cells' mean r²SCAN spectrum of independent electrons, raised by HSE06's shift, where α is 100,000 to 400,000 cm⁻¹.", "The cells that have a spectrum have a mean density of 5.546 g/cm³.", "These cells' mean spectrum absorbs at the index's wavelength (α is about 30,000 cm⁻¹), so that figure is the real part."]}, "run_times": ["melt and quench on a learned NEP in LAMMPS, and an anneal on PET-MAD-S 1.6, 6 runs (100 atoms): 621 to 701 s each on 4 vCPUs (Intel Xeon).", "r²SCAN+rVV10 relaxation in our DFT code, 6 runs (100 atoms): 69 to 222 s each on 8 vCPUs (AMD EPYC, Intel Xeon).", "r²SCAN optical spectrum and HSE06 levels in our DFT code, 6 runs (100 atoms): 134 to 276 s each on 16 vCPUs (AMD EPYC, Intel Xeon)."]}